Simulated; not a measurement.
{"formula": "FeGaRuO6", "space_group": "P-31c", "property": "electric field gradients and quadrupole couplings", "method": {"name": "r²SCAN+U (U = 2.5 eV on Fe)", "program": "dft", "known_error": "In our tests on 74 crystals, none a known magnet or with a U, 83 quadrupole couplings lay typically 10% from the measured ones, but small ones can be far off, and in four salts with nearly degenerate d orbitals Fe's Mössbauer splittings were mostly 1.6 to 3 times too large."}, "notes": ["The gradients are for atoms at rest. Vzz is the tensor's principal value of largest size. A coupling is the size of eQVzz/h, for the isotope's tabulated quadrupole moment Q (Stone, IAEA, INDC(NDS)-0833, 2021).", "The gradients are those of the magnetic state, whose order, uneven filling of the orbitals or slight distortion can give a site a gradient or an asymmetry that the structure's symmetry forbids. Where it makes a site's atoms differ, the largest is given. An NQR line leaves out the hyperfine field of that order, which would split it.", "The remaining notes are on the crystal's structure and ground state.", "r²SCAN+U can choose the wrong magnetic order, or give one to a crystal that really has none."], "caution": "Some of these results are doubtful; see the notes after them.", "structure": {"cell": {"a": 4.961, "c": 8.637}, "sites": [["Fe", "2b", 0, 0, 0], ["Ga", "2c", "1/3", "2/3", 0.25], ["Ru", "2d", "2/3", "1/3", 0.25], ["O", "12i", 0.0078, 0.3479, 0.6286]], "relaxed_in": "r²SCAN+U (U = 2.5 eV on Fe)", "starting_structure": "a calculated one from the Alexandria database"}, "values": {"sites": {"Fe": {"Vzz_1e21_V_per_m2": -0.22, "asymmetry": 0.0}, "Ga": {"Vzz_1e21_V_per_m2": 0.92, "asymmetry": 0.0, "Vzz_axis": "along c", "isotope": "69Ga", "quadrupole_coupling_size_MHz": 3.8, "highest_NQR_line_MHz": 1.9}, "Ru": {"Vzz_1e21_V_per_m2": 6.97, "asymmetry": 0.0, "isotope": "101Ru", "quadrupole_coupling_size_MHz": 77.5, "highest_NQR_line_MHz": 23.2}, "O": {"Vzz_1e21_V_per_m2": -4.04, "asymmetry": 0.86, "isotope": "17O", "quadrupole_coupling_size_MHz": 2.5, "highest_NQR_line_MHz": 0.678}}}, "ground_state": {"method": "r²SCAN+U", "program": "dft", "energy_above_hull_meV_per_atom": 100, "magnetic_order": "ferrimagnetic"}, "notes_on_the_results": {"notes": ["By Löwdin's projections, Ga's p orbital along the axis of Vzz holds 0.43 electrons, and the two across it 0.45 each on average. These counts move charge from anions to cations, so they compare only between sites with like neighbours, and to about 0.03 electron. In our tests an imbalance of under 0.2 electron followed the gradient poorly.", "At Fe, Ru and O, a coarser mesh of k-points may change the gradient by up to a quarter, or by 0.04 × 10²¹ V/m² where it is small.", "Where the asymmetry is near 1, Vzz's sign and axis say little.", "The remaining notes are on the crystal's structure and ground state.", "The Ru ions lie on a symmetry axis and, by a rough count from the net moment, may have their d level partly filled. Uniform strains that split it led to no clearly lower state, but no run started from a Jahn–Teller distortion that alternates from ion to ion. So r²SCAN+U could have missed a gap that needs such a distortion, or an order of the orbitals or charges.", "The electrons with a U may settle in several states, and this is the lowest that a search found in this cell.", "The crystal comes out as a metal with its U, which suits insulators: a U favours moments, and an order of charges or orbitals that would open a gap can be missed.", "The ground state leaves out spin–orbit coupling, which is strong on Ru, and can change or remove the moments, and with them the order and any gap."]}, "run_times": {"this_property": ["r²SCAN+U single point with electric field gradients, 2 runs (18 atoms, spin-polarised): 29 s (600 k-points) and 53 s (1,296 k-points) on 16 vCPUs (AMD EPYC).", "r²SCAN+U single point (18 atoms, 600 k-points, spin-polarised): 36 s on 16 vCPUs (AMD EPYC).", "Together these used 31 vCPU-minutes."]}}